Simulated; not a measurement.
{"step": "Al(CH3)2Cl* → Al(CH3)Cl* + CH3*", "covered_by": "CH3*, 7 in the cell, or 6.5 a nm²", "face": "RuAl(100)", "about": "Part of a network of reactions for the thermal atomic layer deposition of RuAl on itself. The slab was cut from the crystal at rev-vdW-DF2's lattice (a = 2.993 Å), and is 8.8 Å thick, with its lowest 57% of atoms held and Al outermost. In rev-vdW-DF2 it had the lowest surface energy of 8 endings of 5 low-index faces that aren't polar, each in its smallest cell, at chemical potentials midway between those of the film's equilibria with its two neighbouring solids. In rev-vdW-DF2's tests of this slab with Cl, CO and an adatom, a finer k-mesh than the energies' moved an energy of adsorption by up to 0.02 eV (0.9%), a wider cell (where the site was the same) by 0.02 eV (0.9%), and more held layers by 0.02 eV (1.2%), where the percentages are of those energies' mean size.", "method": "Plane-wave PAW DFT in our DFT code. rev-vdW-DF2 made the structures and vibrations, from starts that learned potentials proposed, and r²SCAN+rVV10, optB88-vdW and RPBE are single points on those structures. optB88-vdW is close kin to rev-vdW-DF2, so their agreement shows little. RPBE has no dispersion, so it binds large fragments too weakly, to the slab and to each other. A star marks what is adsorbed. Energies are electronic, with no zero-point energy unless they say so. PET-MAD ran with D3 dispersion. The slab is Al48Ru36, with its lowest 48 atoms held, in a cell of 1.07 nm² by 27.5 Å, with a dipole correction. Its k-mesh is 2×2 shifted for structures and 3×3 for energies, which are extrapolated from a Gaussian smearing of 0.2 eV. Each energy had a search for lower electronic states. rev-vdW-DF2's also tested for a magnet, and the other methods have spin only where it found one. In a bond or a structure the slab's atoms are marked (s) and the layer's (l), and z is from the slab's highest atom under the layer alone. Atoms count as bonded within 1.22 times the sum of their covalent radii plus 0.1 Å, and hollows of different stacking aren't told apart. Wavenumbers are with the slab held still, so by the reduced mass the stretch of a bond to one of its atoms is too low, by up to about half where that atom is much the lighter. The layer is held still too, so the stretch of a heavy atom's bond to one of its light atoms can be several times too low. The layer's copies are spectators, and whatever the equation names is added to them. Every structure has that same count, which stay whole on the slab but are arranged anew, and its energy is taken against the layer alone, as its own search arranged it, which needn't be the lowest way. What is added can squeeze the spectators into the rest of a small cell, which can cost more than on a wide face at this coverage. Only a metal atom that is added, bare or in a complex, may bond to spectators, and not if one of its ligands is their like. Any other bond to one counts as another species, and so as another step. Whether such a layer would form, or last at a process's temperature, isn't tested here. Each reactant and product is at its lowest found, in a cell of its own with the whole layer. But Al(CH3)2Cl* was sought by landing the free molecule, so a lower form may lie behind a barrier. A path may pass through such a form, and the values still count from the given one.", "the_layer_alone_in_rev-vdW-DF2": {"copies_by_their_bonds": {"C to 1 Al": 7}}, "search": "The learned potential PET-MAD began 36 scans and 80 guesses with the bonds half made, tried tops in 96 further arrangements of the spectators, and refined the lowest. DFT tried 2 of its lowest paths, and a lower one may exist. Moves between sites, of the spectators too, are taken to be faster than the step.", "known_errors": ["Against 15 barriers of small molecules on Ru, Rh, Ir and NiAl, derived from measurements (three are those of functionals that match molecular beams, one of them RPBE), the mean absolute error was 0.41 eV (46% of the mean size) in rev-vdW-DF2, 0.50 (55%) in r²SCAN+rVV10, 0.35 (39%) in optB88-vdW and 0.16 (18%) in RPBE. On average rev-vdW-DF2 put the 7 from the gas 0.56 eV (77%) too low, the 5 splittings on the surface 0.29 eV (31%) too low and the 3 recombinations 0.28 eV (22%) too high. In rev-vdW-DF2, 29 differences between them of over 0.2 eV (0.87 on average) were 58% off, and 86% had the right sign. So rev-vdW-DF2 missed our pass mark (0.2 eV and 25%, with differences under 50% off and 85% right in sign). RPBE met it. Trends between faces are barely tested. No measured case had a halogen, a precursor or a large ligand, or was on Mo or a silicide.", "In all 26 whole reactions that were checked against tabulated enthalpies (of metal halides, carbonyls and RuO₄), all four methods put the way from the gaseous precursor to the film too far uphill, by a mean 1.6 to 1.9 eV a molecule (47% to 57% of the mean size). Their spread doesn't show this error, and how it's shared among the steps is unknown.", "That check is of clean faces. Among spectators only two values were checked, water's binding among O on Ru and CO's barrier to burning among O on Rh (with 0.44 of a layer, against the measured 0.5), and the mean absolute error was 0.18 eV (20% of the mean size) in rev-vdW-DF2, 0.33 (37%) in r²SCAN+rVV10, 0.18 (21%) in optB88-vdW and 0.27 (30%) in RPBE. These are too few for a pass.", "A lower arrangement may exist. A fragment that is no step's reactant has seldom had such a start.", "Of 161 random states and tops on covered faces, a search twice as long from another seed found one lower by over 0.1 eV for 29 (18%), by 1.12 eV at most, and only a higher one for 25. It found one for 1 of the 2 that had none.", "In 14 random cases with no spin in the narrower cells, VASP's r²SCAN+rVV10 gave the saddles' heights over their two ends within 0.008 eV of this program's on average (1.0% of their mean size), and 0.04 eV at worst."], "outcome": "The top is a saddle that was converged on DFT's forces, with a negative curvature along its mode. DFT relaxations from its two sides gave the structures before and after it. Those could stop at 0.05 eV/Å, so either may be a shelf and no true minimum.", "top_above_the_reactants_eV": {"covered": {"rev-vdW-DF2": 1.36, "r²SCAN+rVV10": 1.23, "optB88-vdW": 1.49, "RPBE": 2.78, "range": "1.55 eV, 90% of their mean size (0.26 eV without RPBE)"}, "clean": {"rev-vdW-DF2": 0.88, "r²SCAN+rVV10": 1.2, "optB88-vdW": 0.81, "RPBE": 0.79}}, "top_above_the_free_molecule_eV": {"covered": {"rev-vdW-DF2": 0.87, "r²SCAN+rVV10": 0.66, "optB88-vdW": 0.87, "RPBE": 2.92, "range": "2.26 eV, 170% of their mean size (0.21 eV without RPBE)", "signs": "agree"}, "clean": {"rev-vdW-DF2": -0.9, "r²SCAN+rVV10": -0.75, "optB88-vdW": -0.98, "RPBE": -0.1}}, "rise_of_the_top_from_the_clean_face_eV": {"rev-vdW-DF2": 1.77, "r²SCAN+rVV10": 1.41, "optB88-vdW": 1.85, "RPBE": 3.02, "range": "1.61 eV, 80% of their mean size (0.44 eV without RPBE)", "signs": "agree"}, "entrance": {"about": "A rough estimate of what it costs to get through the layer. PET-MAD pressed the molecule through the layer onto the slab and lifted it off in several ways, and DFT relaxed only the highest point of the lowest one or two, with the height of its centre held and springs that keep its bonds from stretching far, which can raise it. A point whose layer then moved by over 0.8 Å is passed over, so the easiest way in may be lower. It lay 4.0 Å from the slab. That is no saddle, it includes any rearranging of the layer, and the factor has no entropy. The layer moved by up to 0.3 Å in that relaxation, so a point further in may lie higher.", "above_the_free_molecule_eV": {"rev-vdW-DF2": 0.3, "r²SCAN+rVV10": 0.29, "optB88-vdW": 0.2, "RPBE": 0.95, "range": "0.75 eV, 172% of their mean size (0.10 eV without RPBE)", "signs": "agree"}, "°C": [200, 300, 400], "log10_Boltzmann_factor": {"rev-vdW-DF2": [-3.2, -2.7, -2.3], "r²SCAN+rVV10": [-3.1, -2.6, -2.2], "optB88-vdW": [-2.1, -1.7, -1.5], "RPBE": [-10.1, -8.4, -7.1], "range": [8.0, 6.7, 5.6], "range_without_RPBE": [1.1, 1.0, 0.8]}}, "rates": {"about": "By transition-state theory, at kT/h over the highest in free energy of the top and the two sides, with no tunnelling, diffusion or count of equivalent paths. Where two fragments meet, a constant is per site, and is to be multiplied by both coverages. The adsorbate's atoms vibrate harmonically on a rigid slab, with imaginary modes and those under 50 cm⁻¹ raised to that, which understates the entropy of what is loosely bound. They leave out the layer's own vibrations and the entropy of its arrangements. The products apart have no energy here, so no rise to them is counted.", "°C": [200, 300, 400], "forward": {"rev-vdW-DF2_zero_point_change_to_the_top_eV": 0.0, "rev-vdW-DF2_prefactor_over_the_top_at_300_°C_per_s": "2.1e+10", "log10_rate_constant_per_s": {"rev-vdW-DF2": [-4.2, -1.7, 0.1], "r²SCAN+rVV10": [-2.7, -0.5, 1.1], "optB88-vdW": [-5.5, -2.8, -0.9], "RPBE": [-19.3, -14.1, -10.5], "range": [16.6, 13.6, 11.6], "range_without_RPBE": [2.8, 2.3, 2.0]}}, "from_the_gas": {"about": "Of an ideal gas that is trapped at every collision, and then either leaves or takes this step, on 15 sites a nm². It assumes a free way to where the path begins, which may be a ready hole in the layer, so the real chance may be orders of magnitude lower, as by the entrance's factor.", "collisions_per_site_and_s_at_10_Pa": [8400.0, 7600.0, 7000.0], "log10_chance_per_collision_if_the_way_in_is_free": {"rev-vdW-DF2": [-16.6, -14.8, -13.6], "r²SCAN+rVV10": [-14.3, -12.9, -11.9], "optB88-vdW": [-16.6, -14.8, -13.5], "RPBE": [-38.5, -32.9, -28.9], "range": [24.2, 20.0, 17.0], "range_without_RPBE": [2.3, 1.9, 1.7]}}}, "in_rev-vdW-DF2": {"apart": {"Al(CH3)2Cl*": "it lies clear of the slab", "CH3*": "C to 1 Al"}, "along_the_path": {"before": {"eV_against_the_top_on_the_structures_mesh": -0.96, "parting_Al1–C6_Å": 2.12, "bonded": "Al to 4 Al and 1 Ru; C to 1 Al; Cl to 1 Al"}, "top": {"eV_against_the_top_on_the_structures_mesh": 0.0, "parting_Al1–C6_Å": 3.66, "bonded": "Al to 4 Al and 1 Ru; C to 2 Al; Cl to 1 Al"}, "after": {"eV_against_the_top_on_the_structures_mesh": -0.03, "parting_Al1–C6_Å": 3.92, "bonded": "Al to 4 Al and 1 Ru; C to 1 Al; Cl to 1 Al"}}, "at_the_top": {"bonds_to_the_slab_Å": {"Al1–Ru(s)": [2.46], "Al1–Al(s)": [2.87, 2.87, 2.87, 2.96], "C6–Al(s)": [2.14, 2.36], "Cl10–Al(s)": [2.39]}, "own_bonds_Å": {"Al1–C2": 1.97, "Al1–Cl10": 2.23}, "bader_charge_e": -0.36, "bader_charges_e": {"Al1": 1.93, "C2": -0.73, "C6": -0.82, "Cl10": -0.85}, "work_function_eV": {"the_layer_alone": 5.05, "with_it": 4.86}, "wavenumbers_cm-1": "64 104 117 139 164 184 191 201 215 261 287 340 393 404 596 613 629 697 1164 1180 1348 1373 1388 1396 2840 2922 2953 2983 3087 3095", "to_the_nearest_spectators_Å": ["H8–H(l) 1.94", "H5–H(l) 2.15", "H8–H(l) 2.36"], "structure_Å": "Al1 0.00 0.00 1.39; C2 -0.86 -0.32 3.13; H3 -0.68 0.58 3.75; H4 -0.30 -1.15 3.61; H5 -1.93 -0.57 3.17; C6 -1.61 3.29 1.56; H7 -1.18 2.31 1.89; H8 -2.50 3.34 2.21; H9 -0.92 4.07 1.88; Cl10 1.97 0.70 2.19; Ru(s) 0.06 0.11 -1.06; Al(s) 2.33 0.59 -0.17; Al(s) -2.20 -0.42 -0.39; Al(s) 0.54 -2.18 -0.39; Al(s) -0.43 2.40 -0.28; Al(s) -2.67 3.74 -0.24; H(l) -4.07 2.21 2.35; H(l) -2.26 -2.36 2.03; H(l) -4.35 4.80 2.34"}}, "notes": ["Al(CH3)2Cl* is bound differently on the clean face (Al to 4 Al and 1 Ru; C to 1 Al; Cl to 1 Al), so the two faces' values are of unlike states.", "In RPBE the reactant lies above the free molecule at this structure, so barriers and rates from that state mean little there."], "doubts": ["Some of these results are doubtful; see the notes after them."], "notes_on_the_results": {"doubts": ["In rev-vdW-DF2 1 of 6 starts of Al(CH3)2Cl* didn't stay as they were. The lowest of those bonded to a spectator, or changed or pushed off one, 0.19 eV below the given state, which may be short-lived.", "On a rigid slab the saddle has no imaginary mode, so its lowest one is left out of the rates."]}, "run_times": ["a search for a fragment's layers with the learned potential PET-MAD (140 atoms): 3,608 s on 16 vCPUs (AMD EPYC).", "anneals by molecular dynamics, and relaxations with a learned potential, and not DFT (112 atoms): 121 s on one shared H100.", "relaxations with a learned potential, and not DFT (112 atoms): 1 s on one shared H100.", "rev-vdW-DF2 relaxation of a slab in our DFT code, 5 runs (112 atoms): 65 to 93 s each on 16 vCPUs (AMD EPYC).", "rev-vdW-DF2 single point on a slab in our DFT code, with a search for lower electronic states, 4 runs (112 to 122 atoms): 27 to 280 s each on 16 vCPUs (AMD EPYC).", "a search for a fragment's poses with the learned potential PET-MAD (94 atoms): 673 s on 16 vCPUs (AMD EPYC).", "a search for a step's saddles with the learned potential PET-MAD, 2 runs (94 to 122 atoms): 2,066 to 4,211 s each on 16 vCPUs (AMD EPYC).", "a search for a fragment's poses among spectators with the learned potential PET-MAD (122 atoms): 1,350 s on 16 vCPUs (Intel Xeon).", "rev-vdW-DF2 search for a saddle and its ends in our DFT code, with the learned potential PET-MAD choosing the steps (122 atoms): 790 s on 16 vCPUs (AMD EPYC).", "r²SCAN+rVV10 single point on a slab in our DFT code, with a search for lower electronic states, 2 runs (112 to 122 atoms): 136 to 343 s each on 16 vCPUs (AMD EPYC, Intel Xeon).", "optB88-vdW single point on a slab in our DFT code, with a search for lower electronic states, 2 runs (112 to 122 atoms): 73 to 77 s each on 16 vCPUs (AMD EPYC, Intel Xeon).", "RPBE single point on a slab in our DFT code, with a search for lower electronic states, 2 runs (112 to 122 atoms): 41 to 74 s each on 16 vCPUs (AMD EPYC, Intel Xeon).", "rev-vdW-DF2 force constants of an adsorbate by finite differences in our DFT code, 2 runs (122 atoms): 838 to 968 s each on 16 vCPUs (Intel Xeon)."]}